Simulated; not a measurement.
{"formula": "Mn5B6", "space_group": "Cmmm", "property": "plasma frequency and Fermi velocity", "method": {"name": "r²SCAN", "program": "The DFT code and BoltzTraP2 26.3.1", "known_error": "In our tests on 28 metals, its plasma frequencies missed the measured ones by 13% in the median and were mostly too high, most of all in the magnets Fe and FeSn, at 1.7 and 2.6 times the measured."}, "notes": ["BoltzTraP2 interpolated the bands from 2645 irreducible k-points. The sums over the Fermi surface are at 300 K, without spin–orbit coupling. The plasma frequency is Drude's, unscreened. All electrons are taken to have one mean free path λ, which isn't calculated. Correlations that make electrons heavier are left out.", "These are the figures of the magnetic order that is given, and can change much with that order.", "The remaining notes are on the crystal's structure and ground state.", "r²SCAN can give a metal moments that are too large, or that the real one lacks, and can choose the wrong order."], "values": {"plasma_frequency_eV": 3.41, "rms_fermi_velocity_1e5_m_per_s": 3.52, "resistivity_times_mean_free_path_1e-16_ohm_m2": 16.0, "lowest_plasma_frequency_eV": 2.64, "highest_plasma_frequency_eV": 3.82, "resistivity_times_mean_free_path_along_best_axis_1e-16_ohm_m2": 12.8, "resistivity_times_mean_free_path_along_worst_axis_1e-16_ohm_m2": 26.5, "spin_polarisation_of_current_percent": 40}, "structure": {"cell": {"a": 2.944, "b": 20.538, "c": 2.99}, "sites": [["Mn", "2a", 0, 0, 0], ["Mn", "4i", 0, 0.3827, 0], ["Mn", "4j", 0, 0.1957, 0.5], ["B", "4i", 0, 0.2751, 0], ["B", "4j", 0, 0.0889, 0.5], ["B", "4j", 0, 0.4582, 0.5]], "relaxed_in": "r²SCAN", "starting_structure": "a calculated one, made by putting other elements into a structure from the Materials Project or the Crystallography Open Database and relaxing it with the learned potential PET-OMat"}, "ground_state": {"method": "r²SCAN", "program": "dft", "energy_above_hull_meV_per_atom": 17, "magnetic_order": "ferromagnetic"}, "notes_on_the_results": {"notes": ["The plasma frequency is 3.82 eV along c, 3.64 along a and 2.64 along b, with a root mean square of 3.41.", "The resistivity times λ is 12.8 × 10⁻¹⁶ Ω m² along c, 14.0 along a and 26.5 along b, with a harmonic mean of 16.0.", "The mean plasma frequency is 2.85 eV for the majority spin and 1.87 eV for the minority spin, which add in squares. In these sums the two spins have 0.18 and 0.11 states per eV and atom, with root-mean-square velocities of 3.75 and 3.11 × 10⁵ m/s. With one relaxation time, the current's spin polarisation is 40%, in favour of the majority spin."]}, "run_times": {"this_property": ["r²SCAN single point with band energies, 12 runs (11 atoms, 1,040 k-points, spin-polarised): from 17 s (bands at 179 k-points) to 24 s (bands at 529 k-points) on 16 vCPUs (AMD EPYC), summing to 4.0 min.", "BoltzTraP2, band interpolation and Boltzmann transport, 4 runs (11 atoms, 13 bands): from 8 s (468 irreducible k-points) to 53 s (2,645 irreducible k-points) on 4 vCPUs, summing to 88 s.", "Together these used 70 vCPU-minutes."]}}